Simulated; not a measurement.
{"formula": "Ni6Pt5Ga", "space_group": "Immm", "property": "relaxed structure and formation energy", "method": {"name": "r²SCAN", "program": "dft", "known_error": "On magnetic metals in our tests, it missed measured formation enthalpies by 0.08 eV per atom and volumes by 2% on average. Its competing phases and elements may have used any of our builds. Put on one zero, their energies agreed within 0.13 meV per atom in nine of ten, but about one magnetic run in fifty ended in another state."}, "notes": ["A learned potential took the relaxation's first steps, and DFT finished it. No distortion of lower symmetry was looked for, except any that an order of spins or orbitals brings, so the crystal may be unstable against one.", "The values with spin–orbit coupling rest on a further run, with no atom moved and the spins started along c. All the others leave it out.", "The hull is built from a list of measured and predicted phases of these elements, in the same method. Most of those were relaxed by a learned potential and then loosely by DFT, which in a few left the potential's cell as it was.", "In our tests the cohesive energies of 22 transition metals missed by 0.4 eV per atom on average, and a compound carries its elements' errors in proportion.", "The states at the Fermi level are averaged over about 0.1 eV.", "A label such as Ni1 counts that element's sites, in the structure's order.", "The formation energy is relative to ferromagnetic fcc Ni, fcc Pt and α-Ga.", "Our list of phases has no other structure of this formula, so none was compared.", "r²SCAN can give a metal moments that are too large, or that the real one lacks, and can choose the wrong order."], "structure": {"cell": {"a": 3.778, "b": 7.284, "c": 11.287}, "sites": [["Ni", "4g", 0, 0.2458, 0], ["Ni", "8l", 0, 0.2505, 0.3333], ["Pt", "2b", 0, 0.5, 0.5], ["Pt", "4i", 0, 0, 0.1688], ["Pt", "4j", 0.5, 0, 0.342], ["Ga", "2c", 0.5, 0.5, 0]], "relaxed_in": "r²SCAN", "before_relaxation": {"source": "a calculated one from the Alexandria database", "space_group": "Immm", "cell": {"a": 3.804, "b": 7.361, "c": 11.384}, "sites": [["Ni", "4g", 0, 0.2479, 0], ["Ni", "8l", 0, 0.25, 0.3332], ["Pt", "2b", 0, 0.5, 0.5], ["Pt", "4i", 0, 0, 0.1677], ["Pt", "4j", 0.5, 0, 0.3405], ["Ga", "2c", 0.5, 0.5, 0]]}}, "values": {"formation_energy_eV_per_atom": -0.194, "energy_above_hull_meV_per_atom": 36, "cohesive_energy_eV_per_atom": 5.12, "band_gap_eV": 0.0, "states_at_fermi_level_per_eV_per_atom": 1.07, "unenhanced_sommerfeld_coefficient_mJ_per_K2_per_mol_of_atoms": 2.53, "density_g_per_cm3": 14.94, "volume_Å3_per_atom": 12.94, "magnetic_order": "ferromagnetic", "kind_of_order_is_decided_in_this_method": true, "net_moment_μB_per_formula_unit": 6.11, "formation_energy_with_spin_orbit_eV_per_atom": -0.187, "band_gap_with_spin_orbit_eV": 0.0, "states_at_fermi_level_with_spin_orbit_per_eV_per_atom": 1.08, "dimensions_of_bonding": 3, "is_polar": false, "nearest_neighbours_Å": {"Ni–Pt": 2.57, "Pt–Ga": 2.6}, "neighbours": {"Ni1": "6 Pt (2 at 2.57, 2 at 2.60 and 2 at 2.61 Å), 2 Ga at 2.65 Å and 4 Ni at 2.67 Å [cuboctahedron]", "Ni2": "7 Pt at 2.60 to 2.69 Å, 1 Ga at 2.62 Å and 4 Ni at 2.67 Å [cuboctahedron]", "Pt1": "8 Ni (4 at 2.60 and 4 at 2.62 Å) and 4 Pt at 2.68 Å [cuboctahedron]", "Pt2": "8 Ni (2 at 2.60, 2 at 2.61 and 4 at 2.62 Å) and 4 Pt (2 at 2.68 and 2 at 2.72 Å) [cuboctahedron]", "Pt3": "8 Ni (2 at 2.57, 4 at 2.63 and 2 at 2.69 Å), 2 Ga at 2.60 Å and 2 Pt at 2.72 Å [cuboctahedron]", "Ga": "4 Pt at 2.60 Å and 8 Ni (4 at 2.62 and 4 at 2.65 Å) [cuboctahedron]"}, "shortest_distances_of_other_pairs_Å": {"Ga–Ga": 3.78}, "lowest_mixture_of_other_formulas": [{"formula": "Ni3Pt", "space_group": "Pm-3m", "share_of_atoms": 0.333, "formation_energy_eV_per_atom": -0.09, "structure_is_from": "the Materials Project"}, {"formula": "NiPt", "space_group": "P4/mmm", "share_of_atoms": 0.333, "formation_energy_eV_per_atom": -0.132, "structure_is_from": "the Materials Project"}, {"formula": "Pt2NiGa", "space_group": "P4/mmm", "share_of_atoms": 0.333, "formation_energy_eV_per_atom": -0.468, "structure_is_from": "OQMD"}], "energy_above_that_mixture_meV_per_atom": 36}, "notes_on_the_results": {"notes": ["The relaxed crystal is itself among the listed phases, one from Alexandria."]}, "run_times": {"relaxation_and_ground_state": ["The learned potential PET-OMat, first guess at the structure, which DFT may not use (12 atoms): 10 s on 4 vCPUs (AMD EPYC).", "r²SCAN single point, 2 runs (12 atoms): 14 s (288 k-points, light settings) and 16 s (72 k-points, spin-polarised) on 4 vCPUs (AMD EPYC).", "r²SCAN single point, 21 runs (spin-polarised): from 10 s (12 atoms, 288 k-points, light settings) to 47 s (24 atoms, 270 k-points) on 16 vCPUs, summing to 7.7 min.", "r²SCAN relaxation, 3 runs (spin-polarised): from 19 s (12 atoms, 288 k-points, 5 steps) to 34 s (12 atoms, 675 k-points, 4 steps) on 16 vCPUs (AMD EPYC), summing to 83 s.", "r²SCAN single point with band energies (12 atoms, 675 k-points, bands at 233 k-points, spin-polarised): 34 s on 16 vCPUs (AMD EPYC).", "r²SCAN single point with density of states (12 atoms, 135 k-points, 1,080-point k-mesh for the density of states, spin-polarised): 21 s on 16 vCPUs (AMD EPYC).", "r²SCAN+SOC single point with density of states (12 atoms, 135 k-points, 1,080-point k-mesh for the density of states): 54 s on 16 vCPUs (AMD EPYC).", "Together these used 3.0 vCPU-hours."]}}